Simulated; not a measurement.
{"formula": "TlAuCl4", "space_group": "C2/c", "property": "lattice thermal conductivity", "of": {"temperature_K": 600}, "method": {"name": "the phonons' Boltzmann equation with three-phonon, four-phonon and isotope scattering, and wave-like tunnelling between branches, on forces from r²SCAN+rVV10", "program": "The DFT code, phono3py 4.13 and FourPhonon 1.3, with our own scripts for the force constants", "known_error": "In our tests near 300 K, some in PBEsol, crystals that were too anharmonic for this method or had imaginary modes came out at 0.3 to 4 times the measured value."}, "notes": ["An element's sites are numbered in the order in which the structure lists them.", "Wavevectors q are in the reciprocal axes of the conventional cell.", "The vibrations are calculated without spin–orbit coupling, which can shift them with such heavy atoms.", "The remaining notes are on the crystal's structure and ground state.", "In our tests on compounds of Rh, Ir, Pd, Pt or Au with oxygen or a halogen, the gap in r²SCAN+rVV10 was typically 30 to 50% narrower than HSE06's, which may itself be too wide."], "caution": "Some of these results are doubtful; see the notes after them.", "structure": {"cell": {"a": 11.974, "b": 5.681, "c": 9.704, "beta": 100.42}, "sites": [["Tl", "4e", 0, 0.2348, 0.25], ["Au", "4c", 0.25, 0.25, 0], ["Cl", "8f", 0.0569, 0.2568, 0.9276], ["Cl", "8f", 0.2307, 0.0571, 0.6495]], "relaxed_in": "r²SCAN+rVV10", "starting_structure": "a measured one from the Crystallography Open Database"}, "values": {"conductivity_W_per_m_K": null}, "ground_state": {"method": "r²SCAN+rVV10", "program": "dft", "energy_above_hull_meV_per_atom": 0, "magnetic_order": "none"}, "notes_on_the_results": {"notes": ["The conductivity isn't settled, since at 600 K the calculated widths of its phonons are on average 21.2% of their frequencies, counting none as over 100%, and we trust this perturbation theory only up to 8%. Without four-phonon scattering, whose calculated rates are unsure once they are so high, the mean width would be 10.9%. The fitted force constants give no imaginary phonon.", "The solution itself came to 0.27 W/(m K), as a mean over directions. That and the figures below may be far off, and count as no values. In our tests, crystals that were too anharmonic mostly came out at 0.4 to 0.9 times their measured conductivities, but CuI at 4 times. The force constants were fitted to the forces in 118 randomly displaced supercells, with Born charges found by perturbation theory with r²SCAN.", "By direction, the solution came to 0.31 W/(m K) along a, 0.26 along b and 0.23 along c.", "The heat capacity is 1.51 MJ/(m³ K). In displacements as large as classical thermal motion's, the cubic forces are 27% of the harmonic ones. The strongest bonds set that figure, which says little of a loosely held atom. Over all the modes, most of which carry little heat, the phonons' widths are on average 21.2% of their frequencies, and would be 10.9% without four-phonon scattering. Four-phonon collisions make 38% of the scattering of those that carry the heat.", "Half of the heat is carried by phonons below 20 cm⁻¹, and nine tenths below 84, in a spectrum that reaches 359 and whose widest gap runs from 183 to 309. Half is carried by free paths of over 1.7 nm, in modes that hold 1.4% of the heat capacity. Half is carried by phonons that are faster than 1.0 km/s, and half by those that live longer than 1.5 ps. These medians follow whichever modes still carry the heat, so more scattering can raise them.", "By frequency, in steps of 20 cm⁻¹ from zero, the shares of the heat are 50, 27, 8, 4, 4 and 3%, with 4% above 120. By branch, counted from the lowest at each wavevector, the first 6 carry 21, 23, 22, 5, 3 and 2%, and the other 30 together 24%.", "These are the 8 modes with the largest shares of the heat on this mesh of 770 wavevectors, each with its number of equivalent wavevectors, its frequency, speed and lifetime, and their joint share: branch 3 at q = (0, 0, 1/7), ×2, 11 cm⁻¹, 2.1 km/s, 13 ps, 3.6%; branch 3 at q = (0, 1/11, 1/7), ×4, 18 cm⁻¹, 2.3 km/s, 4.5 ps, 2.6%; branch 3 at q = (0, 1/11, 0), ×2, 11 cm⁻¹, 2.0 km/s, 8.7 ps, 2.5%; branch 3 at q = (1/5, 1/11, −1/7), ×4, 20 cm⁻¹, 2.2 km/s, 3.3 ps, 1.8%; branch 1 at q = (0, 0, 1/7), ×2, 5 cm⁻¹, 1.1 km/s, 24 ps, 1.7%; branch 3 at q = (1/5, 0, −1/7), ×2, 15 cm⁻¹, 2.1 km/s, 5.4 ps, 1.5%; branch 2 at q = (0, 0, 1/7), ×2, 8 cm⁻¹, 1.5 km/s, 10 ps, 1.4%; branch 3 at q = (1/5, 0, 0), ×2, 13 cm⁻¹, 2.2 km/s, 3.7 ps, 1.3%. The modes nearest Γ also stand for the longer waves that the mesh misses, so their shares, and those of the lowest frequencies, depend on the mesh. The four-phonon rates are sampled at random, so the lifetime and share of a mode that is scattered mostly that way can be far off.", "It would be 24% higher without four-phonon scattering, the same with one isotope of each element, and the same by relaxation times, which treat every collision as resisting the flow. Tunnelling between modes gives 66% of it, or 0.18 W/(m K), which is left out of the shares of the heat above. Our own correction for the longest sound waves, which phono3py's mesh samples poorly, gives 4% of the conductivity. In grains of 100 nm, whose walls scatter every phonon, it is 0.26 W/(m K), or 96% as much. That includes 0.18 W/(m K) of tunnelling, which was calculated again with the walls' scattering added to the modes' widths. Of the heat in those grains, tunnelling aside, half is carried below 21 cm⁻¹ and nine tenths below 86, and the lowest three branches carry 64%. With tunnelling, the conductivity within such a grain is 0.30 W/(m K) along a, 0.26 along b and 0.22 along c. Tunnelling isn't calculated again for the mean values without four-phonon scattering and with one isotope of each element, but is held at 0.18 W/(m K).", "By the fitted force constants, the lowest optical mode at Γ is 28 cm⁻¹, moving the atoms mostly along a, with 98% of its kinetic energy on Tl; and the lowest mode of the waves that double the cell, at q = (0, 0, 1/2), is 15 cm⁻¹, moving the atoms mostly along a, with 43% of its kinetic energy on Tl, 33% on Au and 24% on Cl (13% on Cl1 and 12% on Cl2). Under 40 cm⁻¹ the fit can be off by tens of cm⁻¹, and can hide a weak instability. A mode can be low because its atoms are heavy, so these shares needn't show which atom is held most loosely.", "At 600 K its phonons are strongly damped. Heat then also shifts their frequencies, which is left out, and can change the value by a third or more.", "A separate calculation of its harmonic spectrum, by frozen waves, found no imaginary mode at its own wavevectors."]}, "run_times": {"this_property": ["Drawing of randomly displaced supercells: 2 s on 4 vCPUs (AMD EPYC).", "r²SCAN+rVV10 single point, 122 runs: from 6 s (48 atoms, 6 k-points) to 24 s (60 atoms, 12 k-points) on 16 vCPUs (AMD EPYC), summing to 27 min.", "r²SCAN DFPT permittivity and Born charges with their ground state (12 atoms, 50 k-points, further k-points of its own for the field's response): 16 s on 16 vCPUs (AMD EPYC).", "phono3py and FourPhonon, phonon Boltzmann transport with three-phonon scattering and randomly sampled four-phonon processes, after a fit of force constants to given forces (12 atoms, 770 three-phonon q-points): 6.8 min on 16 vCPUs (AMD EPYC).", "Together these used 9.2 vCPU-hours."]}}